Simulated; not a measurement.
{"material": "amorphous Ga₉Se₈₁Te₁₀", "family": "selector and phase-change alloys", "design": {"base": "Se", "second": "Ga", "second_percent": 9, "third": "Te", "third_percent": 10, "fourth": null, "fourth_percent": 0}, "nominal_atomic_percent": {"Ga": 9.0, "Se": 81.0, "Te": 10.0}, "method": "One cell of this glass, which learned potentials quenched from the melt and DFT then relaxed. One cell's values scatter about the glass's. The melts were cooled under a load, which was chosen to bring six trial glasses near their measured densities. So fast a quench leaves more disorder than a real glass has, and the composition may really crystallise or unmix. VASP then calculated the cells in r²SCAN+rVV10 at one k-point, without spin. A cell counts as relaxed if no force is over 0.15 eV/Å. A learned potential proposes how the ions follow a strain or a field, and directions in which it slides are pinned. That can leave one cell's modulus a fifth too high. The moduli are Voigt's averages, an upper bound. Neighbours are counted within 0.4 Å of the sum of their covalent radii but not across four-membered rings, and their means are over the atoms. The mean bond length averages each kind of bond's median. The formation energy is from the elements' crystals and molecules, whose runs had their own cutoff and k-meshes, with no correction. The electrons' responses are plain r²SCAN's. The spectrum is of independent electrons on a finer mesh, with the empty bands raised by HSE06's shift. Tauc's line is fitted where α is 100,000 to 400,000 per cm. The index is at 1550 nm, from that spectrum alone. The index leaves out the defects' absorption, below the Tauc gap or under 0.25 eV in r²SCAN. A nearly gapless cell's index can be a fifth from the others'.", "check_against_measurements": {"summary": "Against measurements on chalcogenide films and glasses, this method's mean error, and its root-mean-square error in a change, were: density 3% low and 4% (32 cases, and 1 with no value); Young's modulus 14% low and 20% (32 cases); index 7% high and 11% (18 cases); dielectric constant κ 4% high and 24% (8 cases, and 2 with no value); Tauc gap 22% low and 29% (27 cases). Over amorphous materials of all sorts, they were 1% high and 2% for 50 bond lengths, and 1% high and 13% for 53 coordination numbers. Between like materials the Tauc gap did no better than predicting no change. There were too few cases to judge dielectric constant κ. No formation energy or thermal conductivity was compared.", "properties": {"density": {"bar": "met", "least_change_taken_as_resolved": "10%"}, "Young's modulus": {"bar": "missed, with an error in a change of 20%, against a bar of 13% and 44% for predicting no change", "least_change_taken_as_resolved": "22%"}, "refractive index": {"bar": "missed, with an error in a change of 11%, against a bar of 3.5% and 22% for predicting no change", "least_change_taken_as_resolved": "13%"}, "mean bond length": {"bar": "missed, with an error in a change of 2.7% among films, against a bar of 2% and 22% for predicting no change", "least_change_taken_as_resolved": "4%"}, "mean coordination number": {"bar": "missed, with an error in a change of 13% (15% among films), against a bar of 10% and 69% for predicting no change", "least_change_taken_as_resolved": "17%"}}, "failed": {"Tauc gap, between like materials": "an error in a change of 29%, against a bar of 9% and 24% for predicting no change"}}, "atoms_in_the_cell": {"Ga": 8, "Se": 79, "Te": 10}, "density_g_per_cm3": 4.495, "youngs_modulus_gpa": 13.833, "mean_coordination": 2.227, "mean_bond_length_angstrom": 2.419, "formation_energy_ev_per_atom": -0.043, "bulk_modulus_gpa": 12.154, "shear_modulus_gpa": 5.279, "failures": [], "structure_from_the_learned_potential": {"cubic_cell_side_angstrom": 14.338, "positions_angstrom": {"Ga": [[11.105, 10.061, 11.589], [10.039, 12.899, 9.253], [14.023, 1.025, 11.051], [8.009, 12.559, 12.316], [8.251, 8.182, 12.938], [7.895, 9.903, 9.527], [7.95, 11.309, 6.218], [6.32, 13.053, 8.905]], "Se": [[9.521, 2.453, 7.203], [4.094, 13.203, 12.758], [9.136, 1.068, 1.518], [1.861, 1.874, 10.417], [9.57, 10.801, 8.04], [1.43, 6.934, 5.283], [11.934, 5.164, 3.126], [14.296, 10.873, 6.61], [10.528, 1.979, 11.195], [8.254, 0.113, 9.068], [9.877, 4.626, 6.481], [7.834, 9.382, 4.776], [11.953, 0.449, 14.274], [6.027, 7.33, 12.541], [11.082, 1.257, 5.805], [2.129, 7.807, 8.368], [2.984, 9.655, 13.431], [7.659, 0.606, 12.343], [12.89, 2.684, 5.846], [12.792, 6.904, 6.982], [12.451, 14.238, 2.207], [5.405, 1.197, 6.14], [9.377, 6.419, 14.148], [2.014, 13.462, 2.026], [6.255, 8.477, 8.625], [2.408, 4.788, 2.145], [3.653, 0.94, 13.711], [5.777, 11.869, 6.94], [0.75, 9.345, 14.045], [0.06, 2.081, 7.636], [3.281, 9.716, 7.579], [1.822, 4.201, 10.628], [8.503, 5.016, 10.467], [13.258, 9.093, 3.372], [1.679, 11.366, 8.106], [9.206, 12.506, 2.935], [0.287, 5.328, 6.499], [0.294, 7.152, 3.197], [4.31, 13.166, 1.875], [7.123, 0.772, 0.326], [14.148, 0.25, 13.444], [3.098, 9.712, 11.129], [5.44, 2.747, 2.444], [14.318, 14.01, 4.903], [4.923, 11.602, 3.537], [0.585, 6.986, 14.036], [3.088, 13.131, 10.633], [11.64, 9.004, 13.729], [7.399, 11.797, 0.149], [12.076, 13.855, 8.438], [4.713, 4.658, 7.511], [12.64, 2.888, 10.627], [13.152, 9.982, 10.366], [13.349, 3.34, 2.762], [0.834, 2.444, 14.117], [6.038, 2.756, 7.832], [6.833, 6.736, 2.6], [8.961, 13.269, 5.153], [13.185, 7.629, 10.313], [6.516, 11.415, 10.787], [13.401, 3.722, 0.36], [1.901, 2.668, 6.372], [9.424, 3.463, 1.215], [6.323, 5.391, 11.115], [8.555, 9.76, 0.345], [3.214, 7.428, 10.409], [11.345, 5.584, 8.176], [3.178, 4.473, 12.609], [9.678, 3.849, 12.291], [4.487, 0.189, 9.366], [10.376, 12.361, 11.68], [5.329, 9.554, 2.489], [9.409, 8.506, 10.828], [11.053, 8.456, 3.015], [9.802, 4.188, 3.433], [3.128, 8.623, 2.746], [11.493, 12.113, 2.58], [13.666, 13.205, 10.052], [0.77, 11.788, 4.631]], "Te": [[6.933, 1.301, 4.137], [3.403, 6.842, 0.961], [3.964, 4.115, 4.037], [7.912, 6.768, 7.748], [7.155, 5.402, 0.632], [9.926, 8.083, 5.364], [1.988, 1.008, 4.045], [6.112, 5.925, 5.769], [12.591, 6.884, 12.727], [5.056, 2.808, 12.461]]}}, "structure_relaxed_by_dft": {"cubic_cell_side_angstrom": 14.394, "positions_angstrom": {"Ga": [[11.124, 10.091, 11.496], [10.026, 12.985, 9.303], [14.069, 1.097, 11.042], [8.083, 12.628, 12.342], [8.316, 8.231, 12.966], [7.896, 9.944, 9.531], [8.046, 11.389, 6.223], [6.305, 13.076, 9.005]], "Se": [[9.565, 2.657, 7.376], [4.111, 13.339, 13.001], [9.018, 1.13, 1.475], [1.864, 1.962, 10.468], [9.611, 10.881, 8.08], [1.449, 6.88, 5.184], [11.933, 5.134, 3.277], [14.358, 10.891, 6.619], [10.604, 1.973, 11.268], [8.223, 0.139, 9.165], [9.89, 4.789, 6.527], [7.956, 9.468, 4.779], [11.969, 0.578, 14.271], [6.119, 7.262, 12.664], [10.977, 1.376, 5.885], [2.301, 7.739, 8.284], [3.153, 9.538, 13.396], [7.754, 0.623, 12.214], [12.872, 2.66, 5.879], [12.829, 7.084, 6.911], [12.334, 14.264, 2.13], [5.389, 1.203, 6.15], [9.54, 6.548, 14.223], [2.216, 13.586, 2.299], [6.235, 8.518, 8.685], [2.525, 4.68, 2.134], [3.522, 1.0, 13.971], [5.878, 11.988, 6.946], [0.911, 9.368, 14.086], [0.035, 1.722, 7.526], [3.35, 9.758, 7.633], [1.702, 4.273, 10.648], [8.57, 4.999, 10.581], [13.384, 9.124, 3.262], [1.649, 11.312, 8.171], [9.074, 12.601, 2.806], [0.185, 5.44, 6.492], [0.251, 7.102, 3.125], [4.495, 13.227, 2.234], [7.121, 0.881, 0.132], [14.156, 0.334, 13.483], [3.209, 9.583, 11.087], [5.707, 2.718, 2.411], [14.307, 14.042, 5.032], [4.987, 11.491, 3.777], [0.576, 7.035, 14.111], [3.074, 13.11, 10.915], [11.812, 9.152, 13.657], [7.368, 11.864, 0.089], [12.05, 13.955, 8.43], [4.59, 4.612, 7.577], [12.668, 2.95, 10.603], [13.149, 9.963, 10.215], [13.399, 3.417, 2.749], [0.783, 2.593, 14.134], [5.932, 2.716, 7.894], [7.246, 6.589, 2.739], [9.122, 13.285, 5.081], [13.24, 7.636, 10.226], [6.556, 11.438, 10.861], [13.355, 3.79, 0.335], [1.901, 2.572, 6.557], [9.58, 3.518, 1.182], [6.376, 5.373, 11.175], [8.495, 9.8, 0.345], [3.216, 7.278, 10.418], [11.35, 5.868, 8.183], [3.05, 4.616, 12.68], [9.802, 3.88, 12.39], [4.372, 0.044, 9.471], [10.45, 12.405, 11.699], [5.35, 9.53, 2.596], [9.42, 8.514, 10.819], [11.152, 8.524, 2.997], [9.832, 4.039, 3.464], [3.13, 8.611, 2.767], [11.333, 12.149, 2.28], [13.699, 13.34, 10.006], [0.782, 11.881, 4.652]], "Te": [[7.054, 1.28, 4.23], [3.531, 6.755, 1.067], [4.044, 3.812, 3.993], [7.865, 6.787, 7.771], [7.351, 5.444, 0.656], [10.047, 8.167, 5.341], [1.783, 1.214, 4.112], [6.049, 5.888, 5.888], [12.716, 7.007, 12.725], [4.846, 2.882, 12.661]]}}, "run_times": ["melt and quench on a learned NEP in LAMMPS, and an anneal on PET-MAD-S 1.6, 6 runs (97 to 103 atoms): 671 to 1,353 s each on 4 vCPUs (AMD EPYC, Intel Xeon).", "r²SCAN+rVV10 relaxation in VASP, 6 runs (97 to 103 atoms): 549 to 2,417 s each on 16 vCPUs (AMD EPYC, Intel Xeon).", "r²SCAN response to a field in VASP, with no result, 3 runs: 98 to 115 s each on 16 vCPUs (AMD EPYC).", "r²SCAN+rVV10 elastic constants in VASP, 6 runs (97 to 103 atoms): 902 to 2,430 s each on 16 vCPUs (AMD EPYC, Intel Xeon).", "HSE06 levels in VASP, 4 runs (97 to 103 atoms): 244 to 1,394 s each on 16 vCPUs (AMD EPYC, Intel Xeon).", "r²SCAN optical spectrum in VASP, 4 runs (97 to 103 atoms): 570 to 870 s each on 16 vCPUs (AMD EPYC, Intel Xeon).", "r²SCAN response to a field in VASP (103 atoms): 2,773 s on 16 vCPUs (AMD EPYC).", "r²SCAN+rVV10 force constants in VASP (103 atoms): 1,093 s on 16 vCPUs (AMD EPYC)."]}